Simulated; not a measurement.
{"formula": "Hg2BeTe3", "space_group": "Cmc2_1", "property": "lattice thermal conductivity", "of": {"temperature_K": 600}, "method": {"name": "the phonons' Boltzmann equation with three-phonon, four-phonon and isotope scattering, and wave-like tunnelling between branches, on forces from r²SCAN+rVV10", "program": "The DFT code, phono3py 4.13 and FourPhonon 1.3, with our own scripts for the force constants", "known_error": "In our tests near 300 K, some in PBEsol, crystals that were too anharmonic for this method or had imaginary modes came out at 0.3 to 4 times the measured value."}, "notes": ["Hg and Be are ordered here on sites with like surroundings, over which a real sample may mix them at random. The conductivity is the ordered model's. Scattering by disorder is left out, so the disordered alloy's may be several times lower, above all where it mixes unlike masses.", "An element's sites are numbered in the order in which the structure lists them.", "Wavevectors q are in the reciprocal axes of the conventional cell.", "The values leave out spin–orbit coupling.", "The remaining notes are on the crystal's structure and ground state.", "Without spin–orbit coupling, a narrow gap in r²SCAN+rVV10 of a compound of Sb, Te, Hg or Tl can be too wide as well as too narrow.", "With spin–orbit coupling a gap in r²SCAN+rVV10 is usually too narrow, so it needn't be nearer the real one than the gap without."], "caution": "Some of these results are doubtful; see the notes after them.", "structure": {"cell": {"a": 13.102, "b": 7.596, "c": 7.195}, "sites": [["Hg", "8b", 0.1584, 0.1696, 0], ["Be", "4a", 0, 0.3459, 0.494], ["Te", "4a", 0, 0.3686, 0.8377], ["Te", "8b", 0.1506, 0.1866, 0.391]], "relaxed_in": "r²SCAN+rVV10", "starting_structure": "a calculated one from the Open Quantum Materials Database"}, "values": {"conductivity_W_per_m_K": null}, "ground_state": {"method": "r²SCAN+rVV10", "program": "dft", "energy_above_hull_meV_per_atom": 13, "magnetic_order": "none"}, "notes_on_the_results": {"notes": ["The conductivity isn't settled, since in displacements as large as thermal motion's at 600 K the cubic forces are 32.9% of the harmonic ones, and we trust force constants of the lattice at rest only up to 30%. The fitted force constants give no imaginary phonon.", "Its phonons' widths are on average 11.6% of their frequencies, where we trust this perturbation theory only up to 8%. Without four-phonon scattering, whose calculated rates are unsure once they are so high, the mean width would be 7.0%. The solution itself came to 0.35 W/(m K), as a mean over directions. That and the figures below may be far off, and count as no values. In our tests, crystals that were too anharmonic mostly came out at 0.4 to 0.9 times their measured conductivities, but CuI at 4 times. The force constants were fitted to the forces in 118 randomly displaced supercells, with Born charges found by perturbation theory with r²SCAN.", "By direction, the solution came to 0.31 W/(m K) along a, 0.37 along b and 0.36 along c.", "The heat capacity is 1.36 MJ/(m³ K). In displacements as large as classical thermal motion's, the cubic forces are 33% of the harmonic ones. The strongest bonds set that figure, which says little of a loosely held atom. Over all the modes, most of which carry little heat, the phonons' widths are on average 11.6% of their frequencies, and would be 7.0% without four-phonon scattering. Four-phonon collisions make 40% of the scattering of those that carry the heat.", "Half of the heat is carried by phonons below 14 cm⁻¹, and nine tenths below 78, in a spectrum that reaches 453 and whose widest gap runs from 150 to 401. Half is carried by free paths of over 20 nm, in modes that hold 0.20% of the heat capacity. Half is carried by phonons that are faster than 1.3 km/s, and half by those that live longer than 17 ps. These medians follow whichever modes still carry the heat, so more scattering can raise them.", "By frequency, in steps of 10 cm⁻¹ from zero, the shares of the heat are 27, 37, 9, 7, 3, 5, 2, 1, 4 and 2%, with 4% above 100. By branch, counted from the lowest at each wavevector, the first 6 carry 42, 21, 5, 2, 2 and 2%, and the other 30 together 26%.", "These are the 8 modes with the largest shares of the heat on this mesh of 810 wavevectors, each with its number of equivalent wavevectors, its frequency, speed and lifetime, and their joint share: branch 1 at q = (0, 1/9, 0), ×2, 7 cm⁻¹, 1.4 km/s, 150 ps, 6.3%; branch 1 at q = (0, 0, 1/9), ×2, 7 cm⁻¹, 1.3 km/s, 150 ps, 6.2%; branch 1 at q = (1/5, 0, 0), ×2, 8 cm⁻¹, 1.4 km/s, 120 ps, 5.7%; branch 1 at q = (1/5, 1/9, 0), ×4, 10 cm⁻¹, 1.4 km/s, 58 ps, 4.1%; branch 1 at q = (0, 1/9, 1/9), ×4, 10 cm⁻¹, 1.4 km/s, 52 ps, 3.8%; branch 2 at q = (0, 0, 1/9), ×2, 7 cm⁻¹, 1.4 km/s, 90 ps, 3.8%; branch 1 at q = (1/5, 0, 1/9), ×4, 11 cm⁻¹, 1.4 km/s, 49 ps, 3.7%; branch 2 at q = (1/5, 1/9, 0), ×4, 11 cm⁻¹, 1.4 km/s, 39 ps, 3.0%. The modes nearest Γ also stand for the longer waves that the mesh misses, so their shares, and those of the lowest frequencies, depend on the mesh. The four-phonon rates are sampled at random, so the lifetime and share of a mode that is scattered mostly that way can be far off.", "It would be 86% higher without four-phonon scattering, the same with one isotope of each element, and the same by relaxation times, which treat every collision as resisting the flow. The rise without four-phonon scattering is more than those collisions' share suggests, partly since it rests on modes with little other scattering, which are sampled coarsely. Tunnelling between modes gives 32% of it, or 0.11 W/(m K), which is left out of the shares of the heat above. Our own correction for the longest sound waves, which phono3py's mesh samples poorly, gives 14% of the conductivity. In grains of 100 nm, whose walls scatter every phonon, it is 0.28 W/(m K), or 80% as much. Of the heat in those grains, tunnelling aside, half is carried below 20 cm⁻¹ and nine tenths below 87, and the lowest three branches carry 55%. With the bulk crystal's tunnelling, the conductivity within such a grain is 0.25 W/(m K) along a, 0.29 along b and 0.29 along c. Tunnelling isn't calculated again for the mean values without four-phonon scattering, with one isotope of each element and in grains, but is held at 0.11 W/(m K).", "By the fitted force constants, the lowest optical mode at Γ is 21 cm⁻¹, moving the atoms mostly along b, with 75% of its kinetic energy on Hg and 25% on Te (23% on Te2); and the lowest mode of the waves that double the cell, at the zone-boundary point q = (1, 0, 0), is 18 cm⁻¹, with 80% of its kinetic energy on Hg and 20% on Te (19% on Te2). Under 40 cm⁻¹ the fit can be off by tens of cm⁻¹, and can hide a weak instability.", "At 600 K its phonons are strongly damped. Heat then also shifts their frequencies, which is left out, and can change the value by a third or more.", "A separate calculation of its harmonic spectrum, by frozen waves, found no imaginary mode at its own wavevectors."]}, "run_times": {"this_property": ["Drawing of randomly displaced supercells: 1 s on 4 vCPUs (AMD EPYC).", "r²SCAN+rVV10 single point, 53 runs: from 9 s (36 atoms, 2×2×2 k-mesh) to 48 s (60 atoms, 2×2×2 k-mesh) on 16 vCPUs, summing to 18 min.", "r²SCAN+rVV10 single point, 23 runs: from 3 s (60 atoms, 2×2×2 k-mesh) to 4 s (60 atoms, 9 k-points) on one H100 GPU, summing to 80 s.", "r²SCAN+rVV10 single point, 46 runs: from 20 s (36 atoms, 2×2×2 k-mesh) to 3.3 min (60 atoms, 4 k-points) on 4 vCPUs, summing to 48 min.", "r²SCAN DFPT permittivity and Born charges with their ground state (12 atoms, 72 k-points, further k-points of its own for the field's response): 99 s on 16 vCPUs (AMD EPYC).", "phono3py and FourPhonon, phonon Boltzmann transport with three-phonon scattering and randomly sampled four-phonon processes, after a fit of force constants to given forces (12 atoms, 810 three-phonon q-points): 5.0 min on 16 vCPUs (AMD EPYC).", "Together these used 9.8 vCPU-hours and 80 s of an H100."]}}